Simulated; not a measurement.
{"formula": "Cs3Mo2Cl9", "space_group": "P6_3/mmc", "property": "altermagnetism and spin splitting", "method": {"name": "r²SCAN+U+rVV10 (U = 2.7 eV on Mo)", "program": "dft", "known_error": "Its classing of a given order agreed with a second analysis for all 137 antiferromagnets in our tests, so it is as sure as the calculated order and structure."}, "notes": ["The remaining notes are on the crystal's structure and ground state.", "r²SCAN+U+rVV10 can choose the wrong magnetic order, or give one to a crystal that really has none."], "caution": "The crystal's structure or ground state is in some doubt; see the notes after the results.", "values": {"is_altermagnet": false, "largest_spin_moment_within_a_sphere_μB": 2.05, "best_other_order_less_best_altermagnet_meV_per_magnetic_atom": -1.8}, "structure": {"cell": {"a": 7.224, "c": 18.09}, "sites": [["Cs", "2b", 0, 0, 0.25], ["Cs", "4f", "1/3", "2/3", 0.0744], ["Mo", "4f", "1/3", "2/3", 0.662], ["Cl", "6h", 0.5073, 0.0146, 0.25], ["Cl", "12k", 0.1724, 0.3448, 0.5891]], "relaxed_in": "r²SCAN+U+rVV10 (U = 2.7 eV on Mo)", "starting_structure": "a measured one from the Crystallography Open Database"}, "ground_state": {"method": "r²SCAN+U+rVV10", "program": "dft", "energy_above_hull_meV_per_atom": 0, "magnetic_order": "antiferromagnetic"}, "notes_on_the_results": {"notes": ["In the calculated order, spins are opposed in all of the Mo–Mo pairs at 3.18 Å. The real crystal's pattern can be another.", "It isn't an altermagnet, since a translation takes one spin's atoms to the other's, which makes the two spins' bands the same at every k-point. Of the orders that were searched, the best altermagnet lies 1.8 meV per Mo higher. That compares the best order of each sort on the structure and k-points of the search's rougher runs, and so leaves out what each gains by relaxing.", "The remaining notes are on the crystal's structure and ground state.", "The gap in r²SCAN+U+rVV10 may be too narrow, but a U on Mo or W can also open a gap in a crystal that is really a metal.", "A U works against bonds between atoms of Mo or W, and favours moments in their place: in our tests with r²SCAN, it removed the pairs of MoO₂'s measured structure, and took the real La₂Mo₂O₇ from 9 to 67 meV per atom above the hull. Here such atoms have moments and lie near enough to bond, so those moments, the structure and any gap may be false, and the crystal may seem more stable than it is."]}}